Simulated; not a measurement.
{"formula": "RbLu(SO4)2", "space_group": "P2/c", "property": "band gap under pressure", "method": {"name": "r²SCAN, from cells of slightly less and more volume with the shape and atoms relaxed, at 0 K", "program": "dft", "known_error": "In our tests of r²SCAN on nine mostly stiff crystals without moments, the gap's dE/d ln V was on average 1.0 eV from the measured one and its dE/dP 7 meV per GPa, though a soft crystal's error per GPa can be many times that."}, "notes": ["The remaining notes are on the crystal's structure and ground state.", "The gap in r²SCAN is typically 20 to 30% too narrow, by our tests."], "structure": {"cell": {"a": 8.791, "b": 5.081, "c": 7.591, "beta": 95.73}, "sites": [["Rb", "2e", 0, 0.1866, 0.25], ["Lu", "2f", 0.5, 0.1025, 0.25], ["S", "4g", 0.286, 0.3228, 0.8424], ["O", "4g", 0.1441, 0.3166, 0.9234], ["O", "4g", 0.2812, 0.1515, 0.6832], ["O", "4g", 0.3257, 0.4044, 0.2971], ["O", "4g", 0.4191, 0.2077, 0.9597]], "relaxed_in": "r²SCAN", "starting_structure": "a calculated one from the Materials Project"}, "values": {"gap_slope_with_pressure_meV_per_GPa": 129, "gap_slope_with_log_volume_eV": -4.37, "least_direct_gap_slope_with_log_volume_eV": -4.31, "hydrostatic_bulk_modulus_GPa": 34.0}, "ground_state": {"method": "r²SCAN", "program": "dft", "energy_above_hull_meV_per_atom": 0, "band_gap_eV": 6.8, "magnetic_order": "none"}, "notes_on_the_results": {"notes": ["With 2% less and more volume (steps of 0.02 in ln V), and the shape and atoms relaxed, the pressure changes by +0.73 and −0.63 GPa, which is a bulk modulus of 34.0 GPa. Each 1% of volume changes a by 0.42%, b by 0.10% and c by 0.44%, and the angles too.", "The r²SCAN gap changes by +86 meV when squeezed and by −89 meV when stretched, so dE/d ln V is −4.37 eV and dE/dP is 128.6 meV per GPa.", "The least direct gap changes by +84 meV when squeezed and by −88 meV when stretched, so its dE/d ln V is −4.31 eV and its dE/dP is 126.8 meV per GPa."]}, "run_times": {"this_property": ["r²SCAN relaxation in a fixed cell, 9 runs (24 atoms, 120 k-points): from 17 s (2 steps) to 34 s (6 steps) on 16 vCPUs (AMD EPYC), summing to 3.8 min.", "r²SCAN single point with band energies, 3 runs (24 atoms, 32 k-points, bands at 52 k-points): 11 to 13 s each on 16 vCPUs (AMD EPYC), summing to 36 s.", "Together these used 70 vCPU-minutes."]}}